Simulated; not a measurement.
{"formula": "YZnTe2", "space_group": "Amm2", "property": "relaxed structure and formation energy", "method": {"name": "r²SCAN+rVV10", "program": "dft"}, "notes": ["A learned potential took the relaxation's first steps, and DFT finished it. No distortion of lower symmetry was looked for, except any that an order of spins or orbitals brings, so the crystal may be unstable against one.", "The values with spin–orbit coupling rest on a further run, with no atom moved. All the others leave it out.", "The hull is built from a list of measured and predicted phases of these elements, in the same method. Most of those were relaxed by a learned potential and then loosely by DFT, which in a few left the potential's cell as it was.", "In our tests the cohesive energies of 22 transition metals missed by 0.4 eV per atom on average, and a compound carries its elements' errors in proportion.", "The states at the Fermi level are averaged over about 0.1 eV.", "A label such as Te1 counts that element's sites, in the structure's order.", "The formation energy is relative to hcp Y (ferromagnetic in r²SCAN+rVV10, unlike the real metal; the moments lower that metal by about 40 meV per Y atom), hcp Zn and trigonal Te.", "Our list of phases has no other structure of this formula, so none was compared."], "values": {"formation_energy_eV_per_atom": -1.079, "energy_above_hull_meV_per_atom": 109, "cohesive_energy_eV_per_atom": 3.84, "band_gap_eV": 0.0, "states_at_fermi_level_per_eV_per_atom": 0.2, "unenhanced_sommerfeld_coefficient_mJ_per_K2_per_mol_of_atoms": 0.46, "density_g_per_cm3": 6.53, "volume_Å3_per_atom": 26.04, "magnetic_order": "none", "formation_energy_with_spin_orbit_eV_per_atom": -1.073, "band_gap_with_spin_orbit_eV": 0.0, "states_at_fermi_level_with_spin_orbit_per_eV_per_atom": 0.2, "dimensions_of_bonding": 3, "is_polar": true, "nearest_neighbours_Å": {"Zn–Te": 2.67, "Y–Te": 3.09}, "neighbours": {"Y": "7 Te (4 at 3.09, 2 at 3.11 and 1 at 3.71 Å) and 2 Zn at 3.20 Å", "Zn": "5 Te (1 at 2.67 and 4 at 2.93 Å) and 2 Y at 3.20 Å", "Te1": "4 Zn at 2.93 Å and 3 Y (2 at 3.11 and 1 at 3.71 Å)", "Te2": "1 Zn at 2.67 Å and 4 Y at 3.09 Å"}, "lowest_mixture_of_other_formulas": [{"formula": "Y2Te3", "space_group": "Fddd", "share_of_atoms": 0.6, "formation_energy_eV_per_atom": -1.685, "structure_is_from": "the Materials Project"}, {"formula": "ZnTe", "space_group": "F-43m", "share_of_atoms": 0.28, "formation_energy_eV_per_atom": -0.534, "structure_is_from": "the Materials Project"}, {"formula": "YZn11", "space_group": "I4_1/amd", "share_of_atoms": 0.12, "formation_energy_eV_per_atom": -0.235, "structure_is_by_analogy": true}], "energy_above_that_mixture_meV_per_atom": 109}, "structure": {"cell": {"a": 4.212, "b": 4.074, "c": 12.138}, "sites": [["Y", "2a", 0, 0, 0], ["Zn", "2b", 0.5, 0, 0.1984], ["Te", "2a", 0, 0, 0.694], ["Te", "2b", 0.5, 0, 0.4185]], "relaxed_in": "r²SCAN+rVV10", "before_relaxation": {"source": "a calculated one from the Alexandria database", "space_group": "Amm2", "cell": {"a": 4.26, "b": 4.086, "c": 12.262}, "sites": [["Y", "2a", 0, 0, 0], ["Zn", "2b", 0.5, 0, 0.1954], ["Te", "2a", 0, 0, 0.6932], ["Te", "2b", 0.5, 0, 0.4178]]}}, "notes_on_the_results": {"notes": ["Through its 7 Te, Y shares faces with 2 Y, edges with 2 Y and 6 Zn, and corners with 8 Y and 4 Zn. Through its 5 Te, Zn shares edges with 6 Y and 4 Zn, and corners with 4 Y and 4 Zn (Zn–Te–Zn 178°).", "No lower state came from starting with parallel spins. The first, coarse run had moments, which died in the relaxation."], "on_the_method": {"known_error": "On compounds with a large volume per atom in our tests, it missed measured formation enthalpies by 0.06 eV per atom and volumes by 1.7% on average. Its competing phases and elements may have used any of our builds. Put on one zero, their energies agreed within 0.13 meV per atom in nine of ten, but about one magnetic run in fifty ended in another state."}}, "run_times": {"relaxation_and_ground_state": ["The learned potential PET-MAD, first guess at the structure, which DFT may not use (4 atoms): 13 s on 4 vCPUs (AMD EPYC).", "r²SCAN+rVV10 single point, 4 runs (4 atoms): from 9 s (288 k-points, light settings) to 19 s (288 k-points, spin-polarised, light settings) on 4 vCPUs, summing to 53 s.", "r²SCAN+rVV10 relaxation, 2 runs (4 atoms): 11 s (324 k-points, spin-polarised, 6 steps) and 16 s (2,112 k-points, 4 steps) on 16 vCPUs (AMD EPYC).", "r²SCAN+rVV10 single point with band energies (4 atoms, 400 k-points, bands at 318 k-points): 8 s on 16 vCPUs (AMD EPYC).", "r²SCAN+rVV10 single point with density of states (4 atoms, 1,500 k-points): 23 s on 16 vCPUs (Intel Xeon).", "r²SCAN+rVV10+SOC single point with density of states (4 atoms, 1,500 k-points): 20 s on 16 vCPUs (AMD EPYC).", "Together these used 25 vCPU-minutes."]}}